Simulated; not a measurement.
{"formula": "LiSrPO4", "space_group": "P6_1", "property": "piezoelectric response", "method": {"name": "r²SCAN, from the Berry phases and stresses of strained cells, the Born charges and the vibrations at Γ, at 0 K", "program": "dft", "known_error": "In our tests of r²SCAN on three crystals like wurtzite, d₃₃ was 2 to 20% from the measured one, and a soft crystal's coefficients, or those whose electrons' and atoms' parts largely cancel, can be much further off."}, "notes": ["The coefficients are the independent ones of one domain, in Voigt's notation, with x along a and y in the plane of a and b. e is for a held strain, and d for a free crystal. Both change sign in the inverted crystal.", "The remaining notes are on the crystal's structure and ground state.", "The gap in r²SCAN is typically 20 to 30% too narrow, by our tests."], "caution": "Some of these results are doubtful; see the notes after them.", "structure": {"cell": {"a": 4.99, "c": 24.661}, "sites": [["Li", "6a", 0.2802, 0.6108, 0], ["Sr", "6a", 0.0013, 0.0116, 0.3905], ["P", "6a", 0.2918, 0.6801, 0.8005], ["O", "6a", 0.0269, 0.3389, 0.3055], ["O", "6a", 0.0949, 0.6003, 0.1776], ["O", "6a", 0.1032, 0.7499, 0.4742], ["O", "6a", 0.1911, 0.6155, 0.0771]], "relaxed_in": "r²SCAN", "starting_structure": "a calculated one from the Materials Cloud three-dimensional crystals database, as copied in the data set Massive Atomic Diversity"}, "values": {"largest_longitudinal_e_C_per_m2": 0.26, "largest_longitudinal_d_pC_per_N": 2.1, "largest_shear_d_pC_per_N": 2.3, "size_of_hydrostatic_d_pC_per_N": 1.6, "largest_longitudinal_g_mV_m_per_N": 31.1, "largest_thickness_coupling_k2_percent": 0.7, "largest_shear_thickness_coupling_k2_percent": 0.3, "largest_clamped_film_e31f_C_per_m2": 0.2, "largest_harvesting_figure_GPa": 0.58, "e_C_per_m2": {"e14": -0.09, "e15": -0.09, "e31": 0.06, "e33": 0.26}, "d_pC_per_N": {"d14": -1.8, "d15": -1.7, "d31": -0.3, "d33": 2.1}, "elastic_constants_GPa": {"C11": 122, "C12": 51.1, "C13": 47.8, "C33": 137, "C44": 51.9}}, "ground_state": {"method": "r²SCAN", "program": "dft", "energy_above_hull_meV_per_atom": 13, "magnetic_order": "none"}, "notes_on_the_results": {"notes": ["The longitudinal e is largest in size along c, at +0.26 C/m². Of that, +0.10 comes from the electrons with the atoms held, and +0.16 from the atoms' shifts, to which the vibration at 375 cm⁻¹ (88% Li and 11% O, by kinetic energy) gives +0.21.", "A plate's most nearly longitudinal thickness vibration has a coupling k² of up to 0.7%, with the plate's normal along c. Along it, the static permittivity with the cell held is 7.5, and the stiffness against stretching is 137 GPa. A shear thickness vibration's k² is up to 0.3%, with the normal along any direction 30° from c. Its motion is along (x, y, z) = (0.86, −0.01, −0.51) if the normal lies between x and z, with an e of 0.10 C/m² in size and a stiffness at zero field of 43.5 GPa. The static permittivity along that normal is 7.6.", "In a film that its substrate holds in the plane, the transverse coefficient e₃₁,f, which is the charge on its faces for a stretch in the plane, is up to 0.20 C/m² in size, with the film's normal along any direction 58° from c. With that normal, e₃₁,f is +0.20 C/m² for a stretch along (x, y, z) = (−0.50, −0.34, 0.80) if the normal lies between x and z, against +0.01 for one across that. Of the +0.20, +0.06 comes from the electrons with the atoms held, and +0.14 from the atoms' shifts, to which the vibration at 147 cm⁻¹ (55% O and 36% Sr, by kinetic energy) gives +0.14. The harvesting figure e₃₁,f²/ε is up to 0.58 GPa, with the normal along any direction 58° from c, where the film's relative permittivity is 7.7.", "In size, the largest longitudinal d is 2.1 pC/N, along c. The largest voltage coefficient g of a plate with electrodes on its faces, which is d over the free crystal's permittivity, both along its normal, is 31.1 mV m/N, along c. The largest shear coefficient of any cut is 2.3 pC/N in size, with the field along any direction 32° from c, and the shear in a plane that contains the field. The hydrostatic coefficient, which is the polarisation that an equal pressure on all sides gives, is 1.6 pC/N in size. For a field along the polar axis, in whichever sense gives the larger result, the least of the three principal strain coefficients is −0.3 pC/N. That is no further from zero than its error of 0.8 pC/N, so its sign isn't settled."]}, "run_times": {"this_property": ["r²SCAN DFPT Γ-point phonons, permittivity and Born charges with their ground state (42 atoms, 25 k-points, further k-points of its own for the field's response): 4.6 min on 16 vCPUs (Intel Xeon).", "r²SCAN single point with Berry-phase polarisation, 3 runs (42 atoms, 25 k-points): 27 to 30 s each on 4 vCPUs (Intel Xeon), summing to 86 s.", "r²SCAN single point with Berry-phase polarisation, 2 runs (42 atoms, 25 k-points): 27 to 44 s each on 16 vCPUs (Intel Xeon).", "Together these used 98 vCPU-minutes."]}}